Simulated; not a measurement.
{"formula": "ZnGa2Se2S2", "space_group": "C2", "property": "Bader charges", "method": {"name": "r²SCAN, with Bader's analysis of the density", "program": "our DFT code", "known_error": "In our tests on over 100 crystals, our DFT code's and VASP's mean charges of an element differed by 0.01 e in the median, and by about 0.3 e at most, in perchlorates, where our DFT code's match a calculation with all the electrons."}, "notes": ["A Bader charge is not an oxidation state: in a salt it's usually smaller, and in an alloy it also counts how the atoms share the space.", "Our own script averages the atoms' charges, and gives any maximum of the density on a bond between two like atoms of a non-metal or metalloid to those atoms.", "The remaining notes are on the crystal's structure and ground state.", "The gap in r²SCAN is typically 20 to 30% too narrow, by our tests."], "structure": {"cell": {"a": 7.623, "b": 10.638, "c": 5.431, "beta": 134.11}, "sites": [["Zn", "2a", 0, 0, 0], ["Ga", "2a", 0, 0.4975, 0], ["Ga", "2b", 0, 0.7401, 0.5], ["Se", "4c", 0.2324, 0.3619, 0.4951], ["S", "4c", 0.2434, 0.6241, -0.0026]], "relaxed_in": "r²SCAN", "starting_structure": "a calculated one from the Open Quantum Materials Database"}, "values": {"mean_charges_e": {"Zn": 0.89, "Ga": 1.2, "Se": -0.74, "S": -0.91}, "mean_basin_volumes_Å3": {"Zn": 14.0, "Ga": 13.5, "Se": 30.6, "S": 27.9}}, "ground_state": {"method": "r²SCAN", "program": "our DFT code", "energy_above_hull_meV_per_atom": 6, "magnetic_order": "none"}, "run_times": {"this_property": ["Our DFT code, r²SCAN single point with Bader charges (7 atoms, 245 k-points): 28 s on 4 vCPUs (AMD EPYC)."]}}